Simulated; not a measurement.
{"formula": "KAgZrF6", "space_group": "P312", "property": "refractive index and optical absorption", "method": {"name": "r²SCAN by independent particles, moved to HSE06's gap, without excitons, local fields, phonons or spin–orbit coupling", "program": "dft", "known_error": "In our tests on 54 crystals with direct gaps over 1.2 eV, it missed the refractive index measured below the gap by 3% on average, while Abbe numbers were about a quarter too high, and absorption near the edge was often only half the measured."}, "notes": ["The onsets rest on HSE06's gap, which is too narrow in such halides, and leave out excitons, which lower a real edge and so take back part of that error. In our tests on five, that gap lay from 1.5 eV under the measured edge of absorption to 0.3 above it.", "The remaining notes are on the crystal's structure and ground state.", "r²SCAN puts Cu's and Ag's filled d levels too high, so such a compound's gap is typically 1 to 2 eV too narrow, and can close."], "caution": "Some of these results are doubtful; see the notes after them.", "values": {"refractive_index_at_long_wavelengths": 1.45, "electronic_permittivity": 2.1, "refractive_index_at_589_nm": 1.46, "refractive_index_at_589_nm_by_polarisation": {"across c": 1.47, "along c": 1.44}, "birefringence_at_long_wavelengths": 0.022, "birefringence_at_589_nm": 0.023, "abbe_number": 73, "onset_of_direct_absorption_at_1_per_μm_eV": 6.38, "onset_above_band_gap_eV": 0.96, "onset_of_direct_absorption_at_10_per_μm_eV": 6.8, "direct_absorption_at_589_nm_per_μm": 0, "efficiency_of_an_ideal_solar_cell_0.5_μm_thick_by_direct_absorption_percent": 0.0}, "structure": {"cell": {"a": 6.058, "c": 5.215}, "sites": [["K", "1a", 0, 0, 0], ["Ag", "1d", "1/3", "2/3", 0.5], ["Zr", "1f", "2/3", "1/3", 0.5], ["F", "6l", 0.3923, 0.0544, 0.7163]], "relaxed_in": "r²SCAN", "starting_structure": "a calculated one from the Alexandria database"}, "ground_state": {"method": "r²SCAN", "program": "dft", "energy_above_hull_meV_per_atom": 58, "magnetic_order": "none"}, "notes_on_the_results": {"notes": ["Every transition is moved up by 1.54 eV, which makes the least direct gap 5.44 eV, as in HSE06. The band gap in HSE06 is 5.41 eV, and without phonons nothing is absorbed between the two.", "The transition across r²SCAN's least direct gap, at Γ, is weak: its Kane energy 2|p|²/m is 0.02 eV, as a mean over polarisations (0.03 across c and 0.00 along c). That is summed over the 2 transitions within about 0.03 eV of the lowest. The first transition at that point whose mean Kane energy is 1 eV or more lies 2.89 eV higher.", "Direct absorption that is under 1 per μm, but can still matter in a thick piece, begins at the least direct gap of 5.44 eV.", "Some polarisation reaches 1 per μm at 6.24 eV, and at 6.74 eV all of them do, a spread of 0.50 eV. By axis, it is first reached at 6.24 eV across c and 6.74 eV along c. In between, the strongest absorption falls back to 1.9 per μm, at 6.55 eV.", "Up to 12 eV, the mean ε₂, smoothed by 0.1 eV, has peaks of 0.27 at 6.8 eV and 4.0 at 10.1 eV.", "Spin–orbit coupling, which is left out, narrows the band gap by 0.10 eV, and may move the onsets by as much."]}, "run_times": {"this_property": ["HSE06 single point with band energies (9 atoms, 36 k-points, bands at 2 k-points): 18 s on 16 vCPUs (Intel Xeon).", "r²SCAN single point with independent-particle optics (9 atoms, 150 k-points, 80 bands, k·p interpolation between the k-points): 55 s on 4 vCPUs (Intel Xeon).", "r²SCAN single point with independent-particle optics (9 atoms, 150 k-points, 1 k-point for the optics, 24 empty bands): 15 s on 4 vCPUs (Intel Xeon).", "Together these used 9.5 vCPU-minutes."]}}